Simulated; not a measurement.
{"fragment": "Si2Cl6", "formula": "Si2Cl6", "covered_by": "iPr-dad*, 1 in the cell, or 0.7 a nm²", "abbreviations": {"iPr-dad": "1,4-diisopropyl-1,4-diazabutadiene, C8H16N2"}, "face": "CoSi₂(111)", "about": "Part of a network of reactions for the thermal atomic layer deposition of CoSi2 on itself. The slab was cut from the crystal at rev-vdW-DF2's lattice (a = 5.349 Å), and is 10.7 Å thick, with its lowest 50% of atoms held and Si outermost. In rev-vdW-DF2 it had the lowest surface energy of 18 endings of 9 low-index faces that aren't polar, each in its smallest cell, at chemical potentials midway between those of the film's equilibria with its two neighbouring solids. In rev-vdW-DF2's tests of this slab with Cl, CO and an adatom, a finer k-mesh than the energies' moved an energy of adsorption by up to 0.02 eV (1.6%), a wider cell (where the site was the same) by 0.01 eV (1.2%), and more held layers by 0.09 eV (7.5%), where the percentages are of those energies' mean size.", "method": "Plane-wave PAW DFT in our DFT code. rev-vdW-DF2 made the structures and vibrations, from starts that learned potentials proposed, and r²SCAN+rVV10, optB88-vdW and RPBE are single points on those structures. optB88-vdW is close kin to rev-vdW-DF2, so their agreement shows little. RPBE has no dispersion, so it binds large fragments too weakly, to the slab and to each other. A star marks what is adsorbed. Energies are electronic, with no zero-point energy unless they say so. PET-MAD ran with D3 dispersion. The slab is Co48Si96, with its lowest 72 atoms held, in a cell of 1.49 nm² by 30 Å, with a dipole correction. Its k-mesh is 2×2 shifted for structures and 3×3 shifted for energies, which are extrapolated from a Gaussian smearing of 0.2 eV. Each energy had a search for lower electronic states. rev-vdW-DF2's also tested for a magnet, and the other methods have spin only where it found one. In a bond or a structure the slab's atoms are marked (s) and the layer's (l), and z is from the slab's highest atom under the layer alone. Atoms count as bonded within 1.22 times the sum of their covalent radii plus 0.1 Å, and hollows of different stacking aren't told apart. Wavenumbers are with the slab held still, so by the reduced mass the stretch of a bond to one of its atoms is too low, by up to about half where that atom is much the lighter. The layer is held still too, so the stretch of a heavy atom's bond to one of its light atoms can be several times too low. The layer's copies are spectators, and whatever the equation names is added to them. Every structure has that same count, which stay whole on the slab but are arranged anew, and its energy is taken against the layer alone, as its own search arranged it, which needn't be the lowest way. What is added can squeeze the spectators into the rest of a small cell, which can cost more than on a wide face at this coverage. Only a metal atom that is added, bare or in a complex, may bond to spectators, and not if one of its ligands is their like. Any other bond to one counts as another species, and so as another step. Whether such a layer would form, or last at a process's temperature, isn't tested here.", "the_layer_alone_in_rev-vdW-DF2": {"copies_by_their_bonds": {"N to 1 Co and 1 Si (×2)": 1}}, "known_errors": ["Against 9 binding energies of H, O and small molecules on Ru, Rh and Ir, derived from measurements, the mean absolute error was 0.33 eV (29% of the mean size) in rev-vdW-DF2, 0.49 (43%) in r²SCAN+rVV10, 0.33 (29%) in optB88-vdW and 0.29 (25%) in RPBE. In rev-vdW-DF2, all of them were too strong. RPBE's error is mostly that of NH₃ and two alkanes, which it binds too weakly or not at all. In rev-vdW-DF2, 7 differences between them of over 0.2 eV (0.61 on average) were 25% off, and 100% had the right sign. So rev-vdW-DF2 missed our pass mark (0.2 eV and 25%, with differences under 50% off and 85% right in sign). Trends between faces are barely tested. No measured case had a halogen, a precursor or a large ligand, or was on Mo or a compound.", "That check is of clean faces. Among spectators only two values were checked, water's binding among O on Ru and CO's barrier to burning among O on Rh (with 0.44 of a layer, against the measured 0.5), and the mean absolute error was 0.18 eV (20% of the mean size) in rev-vdW-DF2, 0.33 (37%) in r²SCAN+rVV10, 0.18 (21%) in optB88-vdW and 0.27 (30%) in RPBE. These are too few for a pass.", "A lower arrangement may exist. A fragment that is no step's reactant has seldom had such a start.", "Of 161 random states and tops on covered faces, a search twice as long from another seed found one lower by over 0.1 eV for 29 (18%), by 1.12 eV at most, and only a higher one for 25. It found one for 1 of the 2 that had none.", "In 14 random cases with no spin in the narrower cells, VASP's r²SCAN+rVV10 gave the saddles' heights over their two ends within 0.008 eV of this program's on average (1.0% of their mean size), and 0.04 eV at worst."], "search": "The learned potential PET-MAD relaxed 56 starts, and then 32 changes to the lowest. The starts brought the free molecule down onto the layer or into a hole in it, or took its poses from the clean face, so a lower form may lie behind a barrier. Another learned potential relaxed the lowest again. DFT relaxed 4 of the proposed structures.", "reaction": "Si2Cl6(g) → Si2Cl6*", "its_energy_eV": {"covered": {"rev-vdW-DF2": -0.7, "r²SCAN+rVV10": -0.7, "optB88-vdW": -0.91, "RPBE": 0.3, "range": "1.21 eV, 185% of their mean size (0.21 eV without RPBE)", "signs": "differ, but only by RPBE's"}, "clean": {"rev-vdW-DF2": -0.49, "r²SCAN+rVV10": -0.51, "optB88-vdW": -0.65, "RPBE": 0.37}}, "rise_from_the_clean_face_eV": {"rev-vdW-DF2": -0.21, "r²SCAN+rVV10": -0.19, "optB88-vdW": -0.26, "RPBE": -0.08, "range": "0.18 eV, 97% of their mean size (0.07 eV without RPBE)", "signs": "agree"}, "in_rev-vdW-DF2": {"bonded": "it lies clear of the slab", "bonded_on_the_clean_face": "no bond to the slab", "bonds_to_the_slab_Å": "none, and the nearest contact is 3.64 Å", "own_bonds_Å": {"Cl1–Si2": 2.05, "Si2–Cl3": 2.06, "Si2–Cl4": 2.05, "Si2–Si5": 2.34, "Si5–Cl6": 2.05, "Si5–Cl7": 2.05, "Si5–Cl8": 2.05}, "bader_charge_e": -0.07, "bader_charges_e": {"Cl1": -0.72, "Si2": 2.13, "Cl3": -0.72, "Cl4": -0.74, "Si5": 2.16, "Cl6": -0.72, "Cl7": -0.73, "Cl8": -0.73}, "work_function_eV": {"the_layer_alone": 4.18, "with_it": 4.3}, "wavenumbers_cm-1": "14 16 19 25 30 33 41 58 61 116 117 121 163 166 196 197 226 328 430 557 562 570 575 591", "to_the_nearest_spectators_Å": ["Cl7–H(l) 3.19"], "structure_Å": "Cl1 0.00 0.00 5.73; Si2 1.16 1.39 4.76; Cl3 2.71 1.95 5.97; Cl4 1.91 0.56 3.05; Si5 -0.14 3.28 4.28; Cl6 -0.78 4.11 6.05; Cl7 1.02 4.65 3.28; Cl8 -1.76 2.76 3.15; H(l) 4.10 3.96 3.73"}, "notes": ["Some of the clean face's values are from a cell of another width."], "run_times": ["a search for a fragment's layers with the learned potential PET-MAD (274 atoms): 5,647 s on 16 vCPUs (AMD EPYC).", "anneals by molecular dynamics, and relaxations with a learned potential, and not DFT (170 atoms): 119 s on one shared H100.", "relaxations with a learned potential, and not DFT, 2 runs (170 to 178 atoms): 1 to 2 s each on one shared H100.", "rev-vdW-DF2 relaxation of a slab in our DFT code, 9 runs (170 to 178 atoms): 358 to 687 s each on 16 vCPUs (AMD EPYC, Intel Xeon).", "rev-vdW-DF2 single point on a slab in our DFT code, with a search for lower electronic states, 4 runs (170 to 178 atoms): 105 to 1,708 s each on 16 vCPUs (AMD EPYC, Intel Xeon).", "a search for a fragment's poses with the learned potential PET-MAD (152 atoms): 1,192 s on 16 vCPUs (Intel Xeon).", "a search for a fragment's poses among spectators with the learned potential PET-MAD (178 atoms): 585 s on 16 vCPUs (AMD EPYC).", "r²SCAN+rVV10 single point on a slab in our DFT code, with a search for lower electronic states, 2 runs (170 to 178 atoms): 313 to 547 s each on 16 vCPUs (AMD EPYC, Intel Xeon).", "optB88-vdW single point on a slab in our DFT code, with a search for lower electronic states, 2 runs (170 to 178 atoms): 230 to 367 s each on 16 vCPUs (Intel Xeon).", "RPBE single point on a slab in our DFT code, with a search for lower electronic states, 2 runs (170 to 178 atoms): 94 to 299 s each on 16 vCPUs (AMD EPYC, Intel Xeon).", "rev-vdW-DF2 force constants of an adsorbate by finite differences in our DFT code, 2 runs (178 atoms): 854 to 3,193 s each on 16 vCPUs (Intel Xeon)."]}